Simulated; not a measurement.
{"formula": "Y3Al5O12", "space_group": "Ia-3d", "property": "the band gap as a Kohn–Sham gap plus an explicit derivative discontinuity", "method": {"name": "the GLLB-SC potential, starting from the crystal as relaxed in r²SCAN", "program": "GPAW 26.7.0", "run_in": "GLLB-SC", "in_general": "Kuisma and colleagues' potential (2010) models exact exchange, and jumps when an electron is added. It runs self-consistently on the ground state's structure, in any antiferromagnetic order, without spin–orbit coupling. Against measured gaps (Tran and Blaha's list, 2017), at measured cells, ours err by 0.35 eV without bias for 29 common s–p semiconductors. They average 0.8 eV too high for 19 wide-gap insulators, and 0.9 too low for four copper(I) compounds. GPAW gives the levels and the discontinuity, and our own scripts find the band edges. Any check in JDFTx uses pseudopotentials from an atomic solver of our own, since it can't read GPAW's files."}, "structure": {"cell": {"a": 12.01}, "sites": [["Y", "24c", 0.125, 0, 0.25], ["Al", "16a", 0, 0, 0], ["Al", "24d", 0.375, 0, 0.25], ["O", "96h", 0.0307, 0.0504, 0.6489]], "relaxed_in": "r²SCAN", "starting_structure": "a measured one from the Crystallography Open Database"}, "values": {"band_gap_in_GLLB-SC_in_eV": 8.21, "excess_of_the_least_direct_gap_over_the_band_gap_in_GLLB-SC_in_eV": 0}, "notes_on_the_results": {"notes": ["Band gap in GLLB-SC, by GPAW, on the structure that r²SCAN gave: 8.21 eV, direct, at Γ.", "The Kohn–Sham levels lie 6.17 eV apart, and the derivative discontinuity raises the empty ones by 2.04 eV.", "Band gap in r²SCAN itself, by our DFT code in the ground state: 5.10 eV, direct, at Γ."]}, "run_times": {"this_calculation": ["GPAW, GLLB-SC ground state and band-edge search (80 atoms, 3×3×3 k-mesh): 3.8 h on 16 vCPUs (AMD EPYC)."]}}